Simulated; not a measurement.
{"material": "amorphous SiO₂/largely crystalline HfO₂ with an oxide layer of 75% Mg and 25% W", "family": "dipole layers between amorphous silica and largely crystalline hafnia", "design": {"dopant": "Mg", "codopant": "W", "share": 25}, "added_cations_1e14_per_cm2": {"Mg": 5.44, "W": 1.81}, "method": "Learned potentials made this structure. NEP89 quenched the two films, and PET-MAD relaxed them, and then, with every mass set to 25 u, melted the middle of the stack at 5000 K, held it at 3200 K for 4.5 ps, cooled it to 1400 K in 9 ps and then to 100 K, and relaxed it. r²SCAN at 500 eV (PAW, Γ point, dipole correction) then relaxed it for up to 12 steps, towards 0.12 eV/Å. Atoms tagged 0 stayed where the potentials put them, and those tagged 2 moved as one body. The undoped stacks' and crystalline oxides' values were calculated beforehand in the DFT code, with the same PAW files. A threshold shift is the vacuum step of a blank, which is the same stack with a layer of HfO₂, less this stack's.", "check_against_measurements": "This method missed its check: for six elements, differences between mean shifts were 0.32 V off, where 0.25 was allowed and predicting no change gives 0.44. That supports a large change's direction, and not its size. The other quantities are unchecked. No measured shift was compared for W.", "limits": "There is no silicon channel, gate metal or fixed charge, and the layer was put at the interface by hand. The potentials have no explicit long-range electrostatics. PET-MAD's energies favour large dipoles more than r²SCAN's do, so it probably exaggerates differences between layers. The slab's free faces can set its gap. The melt's height is fixed by an assumed volume for each oxide, which the added thickness mostly repeats.", "note": "This is one small glass. Its step scatters from glass to glass by 0.6 to 1.2 V, depending on the layer, so only the mean of many is a prediction. A state's shares are as the DFT code divides it among the atoms, and another division would give other shares.", "zero_of_the_shifts": "The blank only adds HfO₂ to HfO₂, which should shift nothing, yet its vacuum step lies 0.26 ± 0.05 V from that of the stack with no layer, for an unknown cause. So the zero of these shifts is unsure by about that much, and those from the blank were mostly more negative than the measured ones. This layer's mean shift is negative from the blank and positive from the stack with no layer, so the calculation doesn't show which way it moves a threshold.", "threshold_shift_of_all_cells_V": {"mean": -0.252, "standard_error": 0.067, "cells": 127, "mean_from_the_stack_with_no_layer": 0.016}, "r2SCAN": {"vacuum_step_hafnia_less_silica_eV": -0.45, "slab_gap_eV": 3.627, "highest_filled_state_shares": {"O": 0.95, "Si": 0.0, "Hf": 0.04, "Mg": 0.01, "W": 0.01}, "lowest_empty_state_shares": {"O": 0.39, "Si": 0.01, "Hf": 0.06, "Mg": 0.01, "W": 0.53}, "threshold_shift_V": -1.341, "largest_force_left_eV_per_angstrom": 0.085, "dopants": {"Mg": {"effective_coordination_number": 3.9, "oxygen_bond_angstrom": 2.016, "share_of_its_oxygens_on_Si": 0.26, "share_of_its_oxygens_on_Hf": 0.74}, "W": {"effective_coordination_number": 4.72, "oxygen_bond_angstrom": 1.857, "share_of_its_oxygens_on_Si": 0.09, "share_of_its_oxygens_on_Hf": 0.64}}, "Si_O_Si_bridges": 44, "oxygens_on_one_Si": 8, "O_O_bonds": 0}, "structure_from_the_learned_potentials": {"cell_angstrom": [10.5, 10.5, 29.0], "elements": "O O Si O Si O Si O O O O Si O Si O O Si O O O O O O Si O O O O Si O O O Si Si Si O O Si O O Si O Si O O Si Si O O Si O Si Si O Si Si O O O O O O O O O O O Si O O Si Si Hf O O Hf O Hf Hf O O O O O O Hf O Hf O O O O O Hf Hf O Hf Hf O O Hf Hf O O Hf Hf Hf O O Hf O Hf O O O O O O Hf Hf O O O Hf O Hf O O O O O O O O O O O O Hf O O O Hf Hf O Mg O W O Mg W O O O Mg Mg O O O O Mg Mg O O", "tags": "11100011000100101010111111001111011110100100110001010000101110011011010122222211221222221121222212211121121121211122221212121121112111112112112111111111111111111111", "positions_angstrom": [[7.284, 2.949, 10.661], [3.414, 5.704, 10.152], [0.503, 5.807, 10.845], [10.055, 2.446, 9.12], [4.059, 4.326, 6.17], [10.076, 6.903, 7.962], [3.245, 6.261, 11.662], [8.278, 1.592, 12.677], [9.13, 8.247, 6.083], [6.52, 6.773, 7.925], [8.006, 0.011, 6.015], [4.381, 8.971, 10.843], [5.602, 4.932, 6.104], [1.937, 6.441, 5.862], [1.089, 7.004, 9.871], [5.473, 0.71, 6.753], [9.576, 8.429, 14.078], [7.048, 4.171, 8.157], [7.369, 6.951, 12.431], [9.766, 10.467, 7.868], [9.241, 0.507, 10.504], [5.502, 8.208, 9.967], [3.306, 9.75, 9.867], [3.015, 0.844, 9.606], [5.02, 3.82, 9.705], [9.428, 9.674, 12.96], [3.003, 5.303, 5.324], [2.064, 6.485, 7.488], [9.493, 0.621, 12.148], [9.863, 6.918, 13.612], [2.327, 3.428, 9.348], [7.211, 4.104, 13.118], [3.913, 1.186, 6.597], [7.96, 6.587, 11.014], [6.604, 4.08, 9.712], [4.946, 10.085, 11.913], [3.793, 5.353, 12.86], [9.46, 9.825, 6.378], [6.947, 5.499, 10.378], [7.665, 1.368, 8.21], [1.809, 9.397, 6.12], [8.067, 7.797, 9.929], [6.841, 5.403, 7.102], [6.835, 9.361, 8.129], [6.452, 9.903, 17.158], [0.943, 2.818, 9.878], [6.793, 7.977, 8.984], [0.389, 10.054, 5.594], [3.007, 0.001, 5.887], [4.473, 1.147, 12.047], [3.948, 2.685, 5.878], [3.597, 4.388, 9.23], [1.074, 7.456, 8.323], [0.328, 6.162, 5.557], [9.141, 1.09, 8.884], [9.542, 6.713, 6.435], [3.115, 1.31, 12.909], [3.537, 4.511, 7.651], [4.137, 1.578, 10.523], [5.643, 2.136, 12.644], [0.529, 4.157, 10.752], [3.166, 1.264, 8.042], [1.465, 8.93, 7.682], [1.873, 3.298, 14.126], [3.626, 7.82, 11.7], [2.218, 7.992, 5.358], [0.399, 1.356, 12.701], [7.18, 2.713, 12.282], [8.254, 5.712, 6.322], [1.544, 1.302, 10.181], [6.946, 0.243, 7.259], [1.722, 1.722, 13.66], [9.846, 8.797, 23.238], [2.842, 2.3, 21.67], [8.091, 4.704, 23.665], [8.094, 0.89, 22.15], [9.84, 2.302, 21.667], [4.593, 0.89, 22.153], [5.976, 3.078, 19.688], [8.126, 0.68, 19.939], [2.842, 7.548, 21.653], [1.094, 9.942, 23.67], [0.326, 9.007, 19.516], [8.097, 9.946, 23.671], [9.844, 5.021, 21.851], [6.344, 8.799, 23.242], [6.342, 10.275, 21.861], [1.095, 6.136, 22.133], [7.117, 3.53, 16.453], [3.126, 10.374, 18.493], [4.59, 9.946, 23.676], [5.226, 8.744, 19.446], [9.849, 7.548, 21.651], [2.844, 3.553, 23.251], [6.343, 3.557, 23.246], [8.091, 2.26, 23.622], [7.838, 8.56, 16.948], [9.842, 3.554, 23.249], [9.845, 10.275, 21.855], [1.89, 5.817, 15.543], [2.593, 3.828, 16.203], [7.972, 6.022, 14.1], [4.595, 2.258, 23.627], [9.113, 10.083, 17.242], [6.371, 6.984, 19.415], [1.094, 0.889, 22.149], [5.785, 5.022, 16.773], [1.672, 3.691, 19.332], [1.093, 7.5, 23.609], [9.863, 7.28, 19.476], [1.094, 4.698, 23.667], [2.845, 1.963, 19.44], [2.359, 7.187, 18.218], [0.902, 0.55, 17.436], [6.344, 5.022, 21.845], [8.096, 7.506, 23.604], [6.339, 2.301, 21.666], [2.845, 5.018, 21.853], [2.816, 5.365, 19.274], [8.094, 6.139, 22.131], [4.465, 6.309, 20.041], [4.595, 4.702, 23.667], [8.193, 6.206, 20.064], [2.843, 8.797, 23.241], [0.961, 1.248, 20.02], [1.262, 7.426, 16.543], [1.089, 2.255, 23.624], [7.882, 8.535, 19.055], [3.713, 4.992, 17.455], [9.131, 3.22, 18.398], [6.346, 7.551, 21.652], [6.122, 1.818, 18.224], [0.531, 3.69, 16.62], [9.949, 7.201, 17.453], [9.025, 4.966, 15.496], [8.136, 8.116, 14.911], [4.597, 7.505, 23.604], [6.532, 6.922, 17.373], [6.348, 10.376, 19.087], [2.843, 10.273, 21.857], [2.925, 2.252, 17.404], [4.73, 1.07, 20.104], [4.594, 6.137, 22.132], [9.996, 0.139, 18.966], [9.46, 6.02, 11.121], [10.316, 0.291, 15.825], [6.319, 4.815, 18.787], [2.712, 0.211, 16.728], [4.122, 3.601, 19.722], [5.262, 4.446, 13.783], [9.206, 3.457, 16.567], [4.577, 3.631, 15.48], [0.928, 6.091, 20.04], [0.158, 8.876, 15.196], [10.376, 3.29, 19.938], [3.26, 8.518, 19.519], [1.59, 6.112, 12.043], [4.242, 0.663, 15.926], [2.554, 8.996, 16.211], [9.207, 1.946, 15.659], [5.703, 1.97, 16.32], [1.796, 5.209, 13.725], [6.179, 5.83, 14.946], [1.6, 0.892, 15.048]]}, "structure_after_r2SCAN": {"cell_angstrom": [10.5, 10.5, 29.0], "elements": "O O Si O Si O Si O O O O Si O Si O O Si O O O O O O Si O O O O Si O O O Si Si Si O O Si O O Si O Si O O Si Si O O Si O Si Si O Si Si O O O O O O O O O O O Si O O Si Si Hf O O Hf O Hf Hf O O O O O O Hf O Hf O O O O O Hf Hf O Hf Hf O O Hf Hf O O Hf Hf Hf O O Hf O Hf O O O O O O Hf Hf O O O Hf O Hf O O O O O O O O O O O O Hf O O O Hf Hf O Mg O W O Mg W O O O Mg Mg O O O O Mg Mg O O", "tags": "11100011000100101010111111001111011110100100110001010000101110011011010122222211221222221121222212211121121121211122221212121121112111112112112111111111111111111111", "positions_angstrom": [[7.229, 2.899, 10.633], [3.348, 5.646, 10.159], [0.481, 5.79, 10.831], [10.055, 2.446, 9.12], [4.059, 4.326, 6.17], [10.076, 6.903, 7.962], [3.192, 6.212, 11.671], [8.206, 1.517, 12.625], [9.13, 8.247, 6.083], [6.52, 6.773, 7.925], [8.006, 0.011, 6.015], [4.352, 8.921, 10.829], [5.602, 4.932, 6.104], [1.937, 6.441, 5.862], [1.07, 7.0, 9.867], [5.473, 0.71, 6.753], [9.476, 8.342, 14.02], [7.048, 4.171, 8.157], [7.332, 6.909, 12.395], [9.766, 10.467, 7.868], [9.21, 0.469, 10.464], [5.484, 8.19, 9.946], [3.28, 9.708, 9.851], [2.998, 0.804, 9.595], [4.987, 3.781, 9.687], [9.341, 9.602, 12.906], [3.003, 5.303, 5.324], [2.064, 6.485, 7.488], [9.429, 0.553, 12.114], [9.789, 6.833, 13.565], [2.288, 3.389, 9.276], [7.143, 4.038, 13.074], [3.913, 1.186, 6.597], [7.935, 6.542, 10.99], [6.569, 4.05, 9.7], [4.909, 10.029, 11.9], [3.704, 5.27, 12.848], [9.46, 9.825, 6.378], [6.902, 5.47, 10.362], [7.665, 1.368, 8.21], [1.809, 9.397, 6.12], [8.059, 7.77, 9.926], [6.841, 5.403, 7.102], [6.835, 9.361, 8.129], [6.282, 9.841, 17.081], [0.94, 2.793, 9.888], [6.793, 7.977, 8.984], [0.389, 10.054, 5.594], [3.007, 0.001, 5.887], [4.416, 1.08, 12.042], [3.948, 2.685, 5.878], [3.562, 4.348, 9.226], [1.074, 7.456, 8.323], [0.328, 6.162, 5.557], [9.141, 1.09, 8.884], [9.542, 6.713, 6.435], [3.044, 1.222, 12.877], [3.537, 4.511, 7.651], [4.11, 1.538, 10.518], [5.585, 2.07, 12.63], [0.569, 4.134, 10.777], [3.166, 1.264, 8.042], [1.465, 8.93, 7.682], [1.778, 3.219, 14.047], [3.605, 7.762, 11.677], [2.218, 7.992, 5.358], [0.33, 1.296, 12.632], [7.115, 2.646, 12.251], [8.254, 5.712, 6.322], [1.529, 1.269, 10.164], [6.946, 0.243, 7.259], [1.639, 1.644, 13.607], [9.652, 8.729, 23.165], [2.648, 2.232, 21.596], [7.897, 4.636, 23.592], [7.901, 0.822, 22.076], [9.646, 2.234, 21.593], [4.399, 0.822, 22.08], [5.781, 2.999, 19.629], [7.93, 0.602, 19.861], [2.649, 7.48, 21.58], [0.9, 9.874, 23.597], [0.11, 8.949, 19.434], [7.903, 9.878, 23.598], [9.65, 4.952, 21.777], [6.151, 8.731, 23.169], [6.149, 10.206, 21.787], [0.902, 6.067, 22.06], [6.994, 3.458, 16.385], [2.978, 10.303, 18.428], [4.397, 9.877, 23.602], [5.05, 8.671, 19.36], [9.655, 7.48, 21.577], [2.651, 3.485, 23.178], [6.15, 3.488, 23.173], [7.898, 2.192, 23.549], [7.654, 8.493, 16.882], [9.648, 3.486, 23.175], [9.652, 10.206, 21.781], [1.737, 5.732, 15.51], [2.462, 3.739, 16.155], [7.87, 5.945, 14.077], [4.401, 2.19, 23.553], [8.951, 10.002, 17.156], [6.188, 6.909, 19.345], [0.9, 0.821, 22.075], [5.641, 4.942, 16.721], [1.495, 3.62, 19.198], [0.9, 7.431, 23.535], [9.677, 7.207, 19.407], [0.9, 4.63, 23.593], [2.668, 1.883, 19.36], [2.175, 7.103, 18.147], [0.758, 0.456, 17.365], [6.15, 4.953, 21.772], [7.903, 7.438, 23.531], [6.145, 2.233, 21.593], [2.652, 4.95, 21.779], [2.638, 5.29, 19.214], [7.901, 6.071, 22.058], [4.287, 6.234, 19.966], [4.402, 4.634, 23.594], [8.008, 6.13, 19.989], [2.65, 8.728, 23.168], [0.772, 1.191, 19.938], [1.097, 7.342, 16.478], [0.896, 2.187, 23.55], [7.692, 8.455, 18.972], [3.563, 4.911, 17.393], [9.018, 3.003, 18.272], [6.152, 7.483, 21.579], [5.923, 1.761, 18.146], [0.386, 3.539, 16.49], [9.781, 7.118, 17.384], [8.921, 4.854, 15.406], [8.039, 8.04, 14.853], [4.404, 7.437, 23.531], [6.353, 6.849, 17.303], [6.153, 10.311, 19.012], [2.65, 10.205, 21.784], [2.78, 2.158, 17.33], [4.55, 1.008, 20.031], [4.4, 6.069, 22.058], [9.816, 0.087, 18.877], [9.423, 5.935, 11.054], [10.179, 0.199, 15.762], [6.141, 4.725, 18.715], [2.57, 0.127, 16.657], [3.931, 3.527, 19.662], [5.176, 4.36, 13.749], [9.064, 3.312, 16.452], [4.449, 3.546, 15.415], [0.739, 6.018, 19.968], [0.048, 8.799, 15.141], [10.222, 3.176, 19.84], [3.088, 8.44, 19.422], [1.537, 6.125, 12.043], [4.098, 0.571, 15.847], [2.412, 8.91, 16.162], [9.047, 1.822, 15.511], [5.55, 1.883, 16.244], [1.642, 5.133, 13.692], [6.074, 5.752, 14.889], [1.476, 0.81, 14.984]]}, "run_times": ["melt and quench of 2 cells with the learned potential PET-MAD, 64 runs (164 atoms): 1,999 to 5,488 s each on 4 vCPUs (AMD EPYC, Intel Xeon).", "r²SCAN relaxation, 128 runs (164 atoms): 104 to 896 s each on 16 vCPUs (AMD EPYC, Intel Xeon).", "HSE06 single point, 4 runs (164 atoms): 408 to 715 s each on 16 vCPUs (AMD EPYC, Intel Xeon)."]}